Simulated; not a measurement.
{"formula": "MgAg2", "space_group": "I4/mmm", "property": "orbital make-up of the electronic states", "method": {"name": "r²SCAN, with Löwdin's projections of the states", "program": "our DFT code", "known_error": "In our tests on 61 crystals, our DFT code and VASP agreed within 0.05 eV on a centre and 1 point on a share nine times in ten, but another choice of orbitals often changes a share by 10 to 60% of itself, and typically moves a centre by 0.1 eV, or by 0.3 for an early metal's d and 0.7 for a metal's p."}, "notes": ["Our DFT code projects the states on free atoms' orbitals, made orthogonal by Löwdin's method, and our own script averages over energy, so counts and shares are approximate.", "A shell's centre is the mean energy of the middle 80% of its filled states, over all its element's atoms, and its marks are the means around their 10% and 90% points. Its count includes its share of the bonds, so a formally empty shell has one too.", "Energies are from the Fermi level, and states are counted down to −12 eV. A shell may have gaps between its marks, so its centre is a mean and needn't be a level. Weight in a distant band can pull a mark far out, and the centre too.", "Densities of states are of both spins, and are converged to about 5%, except beside narrow peaks and in dips. Those at the Fermi level are averaged over about 0.1 eV, so beside a steep edge they take in its tail."], "caution": "Some of these results are doubtful; see the notes after them.", "structure": {"cell": {"a": 3.368, "c": 9.347}, "sites": [["Mg", "2a", 0, 0, 0], ["Ag", "4e", 0, 0, 0.3349]], "relaxed_in": "r²SCAN", "starting_structure": "a calculated one from the Alexandria database"}, "values": {"filled_shells": {"Ag 4d": {"electrons_per_atom": 9.9, "centre_eV": -5.09, "lower_mark_eV": -6.1, "upper_mark_eV": -4.1}}, "states_at_the_fermi_level_per_eV_per_atom": 0.29, "mean_states_per_eV_per_atom_in_ranges_from_the_fermi_level": {"−1.5 to 0 eV": 0.29, "−0.3 to 0 eV": 0.31, "0 to 0.3 eV": 0.29, "0 to 1.5 eV": 0.26}, "shares_at_the_fermi_level_percent": {"Ag 4d": 7, "the rest": 93}, "states_at_the_fermi_level_per_eV_per_atom_of_its_element": {"Ag 4d": 0.029}}, "ground_state": {"method": "r²SCAN", "program": "our DFT code", "energy_above_hull_meV_per_atom": 15, "magnetic_order": "none"}, "notes_on_the_results": {"notes": ["Within 1.5 eV of the Fermi level the density of states, per eV and atom and averaged over about 0.1 eV, is highest (0.31) at −0.15 eV. Within 1.5 eV of the Fermi level it is lowest (0.22) at the upper end of that range.", "The rest of the states lies in shells that aren't named, such as most elements' outer s, or in no orbital, as between the atoms. At the Fermi level it is so large that the named shells are a poor description. Most metals' empty p shells aren't projected on, so their neighbours' counts and shares take in part of that weight."]}, "run_times": {"this_property": ["Our DFT code, r²SCAN single point with density of states (3 atoms, 11×11×11 k-mesh, 21×21×21 k-mesh for the density of states): 19 s on 4 vCPUs (AMD EPYC)."]}}